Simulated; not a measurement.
{"formula": "Y3Cu4Si2", "space_group": "P-62m", "property": "electric field gradients and quadrupole couplings", "method": {"name": "r²SCAN", "program": "dft", "known_error": "In our tests on 74 crystals, 83 quadrupole couplings of various elements lay typically 10% from the measured ones, and within 25% four times in five, though small ones can be far off."}, "notes": ["The gradients are for atoms at rest. Vzz is the tensor's principal value of largest size. A coupling is the size of eQVzz/h, for the isotope's tabulated quadrupole moment Q (Stone, IAEA, INDC(NDS)-0833, 2021). A site's number counts its element's sites in the structure's order."], "caution": "Some of these results are doubtful; see the notes after them.", "values": {"sites": {"Y": {"Vzz_1e21_V_per_m2": 4.61, "asymmetry": 0.76}, "Cu1": {"Vzz_1e21_V_per_m2": -3.88, "asymmetry": 0.0, "Vzz_axis": "along c", "isotope": "63Cu", "quadrupole_coupling_size_MHz": 20.6, "highest_NQR_line_MHz": 10.3}, "Cu2": {"Vzz_1e21_V_per_m2": 1.82, "asymmetry": 0.23, "Vzz_axis": "along c", "isotope": "63Cu", "quadrupole_coupling_size_MHz": 9.7, "highest_NQR_line_MHz": 4.89}, "Si": {"Vzz_1e21_V_per_m2": -3.94, "asymmetry": 0.0}}}, "structure": {"cell": {"a": 6.734, "c": 4.103}, "sites": [["Y", "3f", 0.408, 0, 0], ["Cu", "1a", 0, 0, 0], ["Cu", "3g", 0.7598, 0, 0.5], ["Si", "2d", "1/3", "2/3", 0.5]], "relaxed_in": "r²SCAN", "starting_structure": "a calculated one from the Alexandria database"}, "ground_state": {"method": "r²SCAN", "program": "dft", "energy_above_hull_meV_per_atom": 81, "magnetic_order": "none"}, "notes_on_the_results": {"notes": ["By Löwdin's projections, Cu1's d orbitals hold 9.73 electrons, and dxy + dx²−y² − (dxz + dyz)/2 − dz² is −0.02, with z along the axis of Vzz; Cu2's d orbitals hold 9.71 electrons, and dxy + dx²−y² − (dxz + dyz)/2 − dz² is 0.00, with z along the axis of Vzz. These counts move charge from anions to cations, so they compare only between sites with like neighbours, and to about 0.03 electron. A positive imbalance makes Vzz more positive, but uneven p orbitals, which aren't counted, often outweigh it.", "At Y and Si, a coarser mesh of k-points may change the gradient by up to a quarter, or by 0.04 × 10²¹ V/m² where it is small.", "The remaining notes are on the crystal's structure and ground state.", "Another structure of this formula, one from Alexandria in space group C2/m, lies 55 meV per atom below the crystal."]}, "run_times": {"this_property": ["r²SCAN single point with electric field gradients (9 atoms, 2,880 k-points): 12 s on 16 vCPUs (AMD EPYC).", "r²SCAN single point with electric field gradients (9 atoms, 1,600 k-points): 67 s on 4 vCPUs (Intel Xeon).", "r²SCAN single point (9 atoms, 768 k-points): 48 s on 4 vCPUs (Intel Xeon).", "Together these used 11 vCPU-minutes."]}}